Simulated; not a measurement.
{"formula": "CaVSb3", "space_group": "Pbcm", "property": "orbital make-up of the electronic states", "method": {"name": "r²SCAN+rVV10, with Löwdin's projections of the states", "program": "our DFT code", "known_error": "In our tests on 61 crystals, our DFT code and VASP agreed within 0.05 eV on a centre and 1 point on a share nine times in ten, but another choice of orbitals often changes a share by 10 to 60% of itself, and typically moves a centre by 0.1 eV, or by 0.3 for an early metal's d and 0.7 for a metal's p."}, "notes": ["Our DFT code projects the states on free atoms' orbitals, made orthogonal by Löwdin's method, and our own script averages over energy, so counts and shares are approximate.", "A shell's centre is the mean energy of the middle 80% of its filled states, over all its element's atoms, and its marks are the means around their 10% and 90% points. Its count includes its share of the bonds, so a formally empty shell has one too.", "Energies are from the Fermi level, and states are counted down to −17 eV. A shell may have gaps between its marks, so its centre is a mean and needn't be a level. Weight in a distant band can pull a mark far out, and the centre too.", "Densities of states are of both spins, and are converged to about 5%, except beside narrow peaks and in dips. Those at the Fermi level are averaged over about 0.1 eV, so beside a steep edge they take in its tail.", "The rest of the states lies in shells that aren't named, such as most elements' outer s, or in no orbital, as between the atoms. Most metals' empty p shells aren't projected on, so their neighbours' counts and shares take in part of that weight.", "The empty d shell of Ca is projected on for the shares, and not for the counts.", "The d shell of Ca is wide enough to take in part of the neighbours' states, so its weight at the Fermi level can be too high.", "These states are calculated without spin–orbit coupling, which would split Sb 5p.", "The remaining notes are on the crystal's structure and ground state.", "r²SCAN+rVV10 can give a metal moments that are too large, or that the real one lacks, and can choose the wrong order."], "values": {"filled_shells": {"V 3d": {"electrons_per_atom": 4.0, "centre_eV": -1.61, "lower_mark_eV": -4.1, "upper_mark_eV": -0.5}, "Sb 5s": {"electrons_per_atom": 1.7, "centre_eV": -9.34, "lower_mark_eV": -11.2, "upper_mark_eV": -5.3}, "Sb 5p": {"electrons_per_atom": 3.8, "centre_eV": -2.75, "lower_mark_eV": -5.9, "upper_mark_eV": -0.9}}, "states_at_the_fermi_level_per_eV_per_atom": 0.21, "mean_states_per_eV_per_atom_in_ranges_from_the_fermi_level": {"−1.5 to 0 eV": 0.67, "−0.3 to 0 eV": 0.28, "0 to 0.3 eV": 0.27, "0 to 1.5 eV": 0.51}, "shares_at_the_fermi_level_percent": {"Sb 5p": 54, "V 3d": 19, "Ca 3d": 19, "Sb 5s": 5, "the rest": 3}, "states_at_the_fermi_level_per_eV_per_atom_of_its_element": {"Ca 3d": 0.2, "V 3d": 0.2, "Sb 5s": 0.017, "Sb 5p": 0.19}}, "structure": {"cell": {"a": 13.317, "b": 6.04, "c": 6.26}, "sites": [["Ca", "4d", 0.188, 0.0038, 0.25], ["V", "4c", 0.5897, 0.25, 0], ["Sb", "4c", 0.9954, 0.25, 0], ["Sb", "4d", 0.2841, 0.4917, 0.25], ["Sb", "4d", 0.4302, 0.1234, 0.25]], "relaxed_in": "r²SCAN+rVV10", "starting_structure": "a calculated one from the Alexandria database"}, "ground_state": {"method": "r²SCAN+rVV10", "program": "our DFT code", "energy_above_hull_meV_per_atom": 12, "magnetic_order": "antiferromagnetic"}, "notes_on_the_results": {"notes": ["Within 1.5 eV of the Fermi level the density of states, per eV and atom and averaged over about 0.1 eV, is highest (1.10) at −1.45 eV. It stays above half of that from −2.98 to −0.48 eV, which reaches beyond those 1.5 eV. Within 1.5 eV of the Fermi level it is lowest (0.20) at −0.05 eV."]}, "run_times": {"this_property": ["Our DFT code, r²SCAN+rVV10 single point with density of states, 2 runs (20 atoms, 108 k-points, 605-point k-mesh for the density of states, spin-polarised): 3.9 to 7.9 min each on 16 vCPUs.", "Of these, the runs added for the analysis of the shells (methods run: r²SCAN+rVV10) used 2.1 vCPU-hours.", "Of these, the runs added for the analysis of the Fermi level (methods run: r²SCAN+rVV10) used 62 vCPU-minutes.", "A calculation may also rest on runs that weren't added for it."]}}